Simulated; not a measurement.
{"material": "amorphous Al₀.₈Ta₀.₂O₁.₇ on monolayer WS₂", "family": "amorphous insulators on monolayer channels", "design": {"channel": "WS2", "host": "Al", "guest": "Ta", "share": 0.2, "nitrogen": 0}, "what": "one periodic stack of amorphous Al₀.₈Ta₀.₂O₁.₇ and monolayer WS₂, with two interfaces", "formula": "Al37Ta9W12H8O82S24", "method": "A stack is periodic, with one perfect trigonal prismatic sheet of 12 formula units between the two faces of a film of the insulator. The film was melted and quenched alone by the learned potential PET-MAD, with every mass set to 25 u, and four hydrogens on each face, which extra anions balance (two H₂O in an oxide). Restraints kept it within 21 Å, the anions apart, and each hydrogen on an anion near its face. That potential, with D3's dispersion, laid the sheet on the film and set the stack's height. Then r²SCAN+rVV10 relaxed its atoms for up to about eight steps at Γ, and r²SCAN at one other k-point lined up the sheet and the film's middle by the potentials at their atoms. The insulator's edges are medians over 6 cells of the glass alone, which PET-MAD quenched and r²SCAN relaxed. They are from PBE0 with 1/ε∞ of exact exchange, in one snapshot of PET-MAD's zero-point and 300 K vibrations. The sheet is cut from the 2H crystal, as r²SCAN+rVV10 relaxes that. Its edges are the free sheet's in HSE06, each moved as spin–orbit coupling moves r²SCAN's. The code is our DFT code, but for the crystal, the spin–orbit shifts and the glass's ε∞, which are VASP's.", "check_against_measurements": {"summary": "This method failed its check, against 20 barriers for holes by photoemission on MoS₂ and WS₂ of one or more layers. A change of insulator was 1.31 eV off (root mean square), where 0.5 was allowed and predicting no change gives 1.28. The values were 1.0 eV off, and the worst, one each of TiO₂ and ZnO, 2.5 eV. Three changes of channel on silica were 0.95 eV off, against 0.57. Six conduction edges by internal photoemission were from 0.4 eV too low to 1.4 eV too high. These figures are from before hydrogen was tethered to the anions in the melt. The channel's gap, which the barrier for electrons subtracts, is unchecked, as are the density, the permittivity and the bonds.", "properties": {}}, "caveats": ["The barriers rest on the dipoles of the film's faces, which the potential and the assumed amount of hydrogen set, and the standard errors leave that out. The potential feels no long-range field, and nothing keeps a film unpolarised. So a stack's barriers are for the film's middle, between faces whose own can differ by 2 eV. An insulator that is grown on a sheet may meet it quite differently, and its screening of the sheet's gap isn't included.", "A stack has a gap if r²SCAN gives it over 0.3 eV at its one k-point. The others are averaged in, and the mean is unsound if they are the majority.", "By our own rule, a cell is partly crystallised if its cations' strongest Bragg peak is over half a perfect crystal's. Glassy ones have 0.15 to 0.4 of it, and some lie between.", "The hybrid's gaps of these glasses can miss those of real films by about 2 eV either way. Silica's is 9.9 eV against a measured 8.9 (Afanas'ev and Stesmans, 2000).", "The quick quench leaves defects in some films, such as molecules of water, or silicon with under four anions."], "against_photoemission": "This very pair wasn't compared. In the check's Al₂O₃ on monolayer WS₂, the barrier for holes is 0.32 eV above one group's measured value. This design may miss by another amount.", "this_stack": {"electron_barrier_ev": 2.682, "hole_barrier_ev": 2.315, "r2scan_gap_at_one_k_point_ev": 2.345}, "mean_of_all_stacks": {"electron_barrier_ev": 1.822, "hole_barrier_ev": 3.184, "percent_with_a_gap": 100.0}, "partly_crystallised": false, "strongest_bragg_peak_of_the_cations": 0.221, "closest_pair_across_without_hydrogen": {"atoms": "S–O", "angstrom": 3.01}, "hydrogens_on_no_anion": 0, "oxygens_with_two_or_more_hydrogens": 1, "quench_ps": 14.4, "structure_from_learned_potential": {"lattice_angstrom": [[10.97, 0.0, 0.0], [-5.485, 9.5, 0.0], [0.0, 0.0, 26.549]], "sites_fractional": [["W", 0.1671, 0.6625, 0.0647], ["S", 0.8339, 0.3284, 0.0057], ["S", 0.8329, 0.3289, 0.1231], ["W", 0.3338, 0.996, 0.0643], ["S", 0.0006, 0.6625, 0.0057], ["S", 0.0002, 0.6622, 0.1233], ["W", 0.166, 0.161, 0.0645], ["S", 0.834, 0.8289, 0.0067], ["S", 0.8348, 0.8287, 0.124], ["W", 0.3331, 0.4955, 0.0652], ["S", 0.9995, 0.1618, 0.0061], ["S", 0.0007, 0.1627, 0.1239], ["W", 0.5, 0.8289, 0.0655], ["S", 0.1673, 0.4953, 0.0062], ["S", 0.1666, 0.4957, 0.1237], ["W", 0.5011, 0.3287, 0.064], ["S", 0.1667, 0.9953, 0.0055], ["S", 0.1674, 0.9959, 0.1234], ["W", 0.6672, 0.662, 0.0653], ["S", 0.3333, 0.3295, 0.0061], ["S", 0.3336, 0.3276, 0.1227], ["W", 0.8335, 0.9954, 0.0653], ["S", 0.4995, 0.6618, 0.0071], ["S", 0.5005, 0.6621, 0.1242], ["W", 0.6664, 0.1614, 0.0645], ["S", 0.3347, 0.8287, 0.0059], ["S", 0.3327, 0.8298, 0.1236], ["W", 0.8342, 0.4956, 0.0644], ["S", 0.5007, 0.1622, 0.0053], ["S", 0.5004, 0.163, 0.1232], ["W", 0.0014, 0.8292, 0.0648], ["S", 0.6678, 0.4969, 0.0059], ["S", 0.668, 0.495, 0.1232], ["W", 0.0002, 0.3285, 0.0649], ["S", 0.6663, 0.9936, 0.0063], ["S", 0.6668, 0.9958, 0.1241], ["Al", 0.2541, 0.9583, 0.7525], ["O", 0.1032, 0.9965, 0.5446], ["O", 0.6825, 0.097, 0.246], ["O", 0.3989, 0.5207, 0.6459], ["O", 0.2074, 0.2314, 0.4665], ["O", 0.2708, 0.9365, 0.3483], ["O", 0.2848, 0.3169, 0.568], ["Al", 0.3713, 0.3735, 0.2743], ["Al", 0.4101, 0.7356, 0.7907], ["O", 0.581, 0.6886, 0.3845], ["Al", 0.3347, 0.353, 0.4255], ["Al", 0.521, 0.4753, 0.6698], ["Al", 0.9399, 0.7216, 0.2636], ["O", 0.9064, 0.1448, 0.3057], ["O", 0.4816, 0.476, 0.2205], ["O", 0.3782, 0.2377, 0.3939], ["O", 0.3497, 0.1286, 0.7785], ["O", 0.848, 0.9077, 0.389], ["Ta", 0.79, 0.7112, 0.3743], ["Al", 0.2985, 0.7722, 0.5825], ["Al", 0.637, 0.1237, 0.4269], ["O", 0.3284, 0.8475, 0.7637], ["O", 0.5488, 0.1344, 0.348], ["O", 0.1104, 0.1003, 0.352], ["Al", 0.4203, 0.8791, 0.7032], ["O", 0.8176, 0.7231, 0.7963], ["O", 0.2899, 0.2884, 0.8395], ["O", 0.6356, 0.71, 0.907], ["Al", 0.7461, 0.0562, 0.7271], ["Ta", 0.4472, 0.2629, 0.8263], ["O", 0.4308, 0.7597, 0.2345], ["O", 0.5262, 0.8799, 0.8401], ["Al", 0.5754, 0.6546, 0.451], ["O", 0.6063, 0.5982, 0.7185], ["O", 0.0119, 0.4494, 0.724], ["O", 0.3339, 0.626, 0.5735], ["O", 0.9701, 0.3525, 0.2308], ["O", 0.0553, 0.668, 0.2972], ["O", 0.6214, 0.2772, 0.4273], ["Al", 0.1657, 0.7406, 0.3505], ["Al", 0.8855, 0.1339, 0.8281], ["O", 0.7714, 0.1373, 0.8809], ["O", 0.6362, 0.791, 0.6406], ["O", 0.8146, 0.7178, 0.3056], ["Al", 0.6061, 0.9113, 0.2538], ["O", 0.5592, 0.1607, 0.6035], ["O", 0.6308, 0.0875, 0.4938], ["Ta", 0.9327, 0.4621, 0.2748], ["Al", 0.6145, 0.0671, 0.839], ["O", 0.1126, 0.6025, 0.3994], ["Al", 0.642, 0.7714, 0.7044], ["O", 0.2984, 0.4789, 0.3912], ["O", 0.4912, 0.467, 0.4591], ["Ta", 0.2479, 0.169, 0.5254], ["O", 0.9716, 0.73, 0.3863], ["Al", 0.1588, 0.277, 0.7994], ["O", 0.6476, 0.5266, 0.622], ["O", 0.1108, 0.7871, 0.4823], ["O", 0.3371, 0.7408, 0.3447], ["Ta", 0.5333, 0.1768, 0.672], ["O", 0.4144, 0.2587, 0.3053], ["O", 0.6712, 0.4091, 0.5277], ["O", 0.2573, 0.5755, 0.7992], ["Ta", 0.9449, 0.1025, 0.3717], ["O", 0.3787, 0.7964, 0.643], ["O", 0.5841, 0.9423, 0.3168], ["O", 0.6725, 0.8044, 0.2361], ["O", 0.5034, 0.4073, 0.897], ["O", 0.9978, 0.5929, 0.8102], ["O", 0.5925, 0.0337, 0.6982], ["O", 0.4914, 0.7734, 0.7289], ["Al", 0.2752, 0.1094, 0.3464], ["O", 0.7435, 0.6618, 0.4513], ["O", 0.4058, 0.1523, 0.5179], ["O", 0.485, 0.9466, 0.421], ["O", 0.1946, 0.3231, 0.7347], ["O", 0.0699, 0.8828, 0.7667], ["O", 0.1984, 0.2879, 0.258], ["O", 0.6673, 0.4866, 0.3757], ["Ta", 0.7816, 0.5266, 0.583], ["O", 0.7845, 0.3293, 0.3116], ["Al", 0.5484, 0.2977, 0.3621], ["O", 0.8725, 0.5067, 0.4576], ["O", 0.0341, 0.2761, 0.4057], ["Al", 0.8678, 0.4659, 0.692], ["Al", 0.463, 0.6998, 0.6261], ["Al", 0.516, 0.6484, 0.2397], ["O", 0.8955, 0.1662, 0.6917], ["Al", 0.954, 0.6921, 0.7726], ["Al", 0.5167, 0.0944, 0.5421], ["Al", 0.4438, 0.9371, 0.3553], ["O", 0.0823, 0.4351, 0.3171], ["O", 0.8881, 0.6173, 0.7151], ["Al", 0.274, 0.4524, 0.5962], ["O", 0.5457, 0.6717, 0.8104], ["Al", 0.0527, 0.2922, 0.2743], ["O", 0.8807, 0.4718, 0.6247], ["Al", 0.9075, 0.9149, 0.7857], ["O", 0.5346, 0.7582, 0.4847], ["O", 0.7835, 0.9128, 0.7362], ["O", 0.352, 0.0064, 0.6923], ["Ta", 0.6862, 0.4568, 0.4579], ["O", 0.0158, 0.1022, 0.7949], ["Al", 0.0779, 0.4989, 0.7969], ["Al", 0.6397, 0.5973, 0.7832], ["O", 0.1125, 0.3765, 0.6262], ["Al", 0.5061, 0.8955, 0.4836], ["Al", 0.0653, 0.8172, 0.5415], ["Al", 0.6402, 0.8068, 0.8541], ["Al", 0.0207, 0.662, 0.4396], ["O", 0.1472, 0.7724, 0.5863], ["Al", 0.7081, 0.1383, 0.3204], ["O", 0.4202, 0.9035, 0.5397], ["O", 0.0275, 0.323, 0.8206], ["Al", 0.1216, 0.4487, 0.3828], ["O", 0.0481, 0.8753, 0.2333], ["O", 0.7417, 0.1166, 0.7883], ["O", 0.8116, 0.9421, 0.8402], ["O", 0.8841, 0.7009, 0.5554], ["O", 0.4325, 0.5542, 0.2971], ["Al", 0.419, 0.6325, 0.3539], ["Ta", 0.0638, 0.3278, 0.6923], ["O", 0.5309, 0.1619, 0.8545], ["O", 0.7654, 0.1237, 0.3858], ["O", 0.8609, 0.552, 0.235], ["O", 0.707, 0.308, 0.6997], ["O", 0.5853, 0.4208, 0.7955], ["O", 0.4581, 0.2965, 0.677], ["H", 0.0193, 0.9428, 0.2264], ["H", 0.7498, 0.1584, 0.2213], ["H", 0.3472, 0.7377, 0.2534], ["H", 0.4703, 0.4356, 0.1873], ["H", 0.7127, 0.7559, 0.9302], ["H", 0.572, 0.509, 0.8976], ["H", 0.793, 0.2179, 0.9014], ["H", 0.414, 0.4048, 0.8996]]}, "structure_after_r2scan": {"lattice_angstrom": [[10.97, 0.0, 0.0], [-5.485, 9.5, 0.0], [0.0, 0.0, 26.549]], "sites_fractional": [["W", 0.1609, 0.6473, 0.0655], ["S", 0.8279, 0.314, 0.0065], ["S", 0.8262, 0.3134, 0.1246], ["W", 0.3274, 0.981, 0.0651], ["S", 0.9946, 0.6474, 0.0063], ["S", 0.9951, 0.6477, 0.1247], ["W", 0.16, 0.1466, 0.0657], ["S", 0.8281, 0.8146, 0.0073], ["S", 0.8285, 0.8139, 0.125], ["W", 0.3267, 0.48, 0.0663], ["S", 0.9932, 0.1471, 0.0068], ["S", 0.9939, 0.1471, 0.1254], ["W", 0.4934, 0.8139, 0.066], ["S", 0.1607, 0.4799, 0.0068], ["S", 0.1605, 0.4809, 0.1252], ["W", 0.4935, 0.3135, 0.0651], ["S", 0.1604, 0.9808, 0.0062], ["S", 0.1616, 0.9808, 0.1246], ["W", 0.6606, 0.6476, 0.0659], ["S", 0.3261, 0.3137, 0.0067], ["S", 0.3268, 0.3123, 0.1247], ["W", 0.8272, 0.9806, 0.0661], ["S", 0.4924, 0.6462, 0.0073], ["S", 0.4941, 0.6478, 0.125], ["W", 0.6602, 0.1471, 0.0653], ["S", 0.3276, 0.8137, 0.0063], ["S", 0.3265, 0.8147, 0.1246], ["W", 0.8284, 0.481, 0.0656], ["S", 0.4941, 0.1476, 0.0059], ["S", 0.4937, 0.1473, 0.1245], ["W", 0.995, 0.8141, 0.0657], ["S", 0.6616, 0.4816, 0.0066], ["S", 0.661, 0.4798, 0.1241], ["W", 0.9939, 0.3137, 0.0661], ["S", 0.6602, 0.9795, 0.0066], ["S", 0.6601, 0.9809, 0.1249], ["Al", 0.2526, 0.9621, 0.7521], ["O", 0.1037, 0.0, 0.5433], ["O", 0.69, 0.1052, 0.2457], ["O", 0.3967, 0.5229, 0.6459], ["O", 0.2082, 0.2337, 0.4654], ["O", 0.2743, 0.9404, 0.3471], ["O", 0.2829, 0.3197, 0.5679], ["Al", 0.3833, 0.3813, 0.273], ["Al", 0.4088, 0.7391, 0.7908], ["O", 0.5815, 0.6916, 0.3847], ["Al", 0.3363, 0.3555, 0.4249], ["Al", 0.5203, 0.4787, 0.6695], ["Al", 0.9343, 0.7202, 0.2638], ["O", 0.9164, 0.1522, 0.3041], ["O", 0.51, 0.4892, 0.2233], ["O", 0.3802, 0.2405, 0.3933], ["O", 0.3502, 0.132, 0.7783], ["O", 0.8495, 0.9118, 0.3862], ["Ta", 0.7882, 0.7139, 0.3738], ["Al", 0.2975, 0.7766, 0.5824], ["Al", 0.6417, 0.1275, 0.4271], ["O", 0.327, 0.8518, 0.7635], ["O", 0.5508, 0.1382, 0.3466], ["O", 0.1154, 0.1063, 0.3506], ["Al", 0.4196, 0.8835, 0.7032], ["O", 0.8154, 0.725, 0.796], ["O", 0.287, 0.2886, 0.8398], ["O", 0.6384, 0.7125, 0.9068], ["Al", 0.7455, 0.0601, 0.7274], ["Ta", 0.4457, 0.2647, 0.8269], ["O", 0.4466, 0.7649, 0.2332], ["O", 0.5247, 0.882, 0.8406], ["Al", 0.5752, 0.6566, 0.4513], ["O", 0.6049, 0.6012, 0.7185], ["O", 0.0124, 0.4545, 0.7242], ["O", 0.332, 0.6296, 0.5738], ["O", 0.9749, 0.3571, 0.2301], ["O", 0.0561, 0.6733, 0.2962], ["O", 0.6224, 0.2785, 0.4264], ["Al", 0.1711, 0.7452, 0.3485], ["Al", 0.8842, 0.1361, 0.8283], ["O", 0.7707, 0.1398, 0.8814], ["O", 0.6331, 0.7932, 0.6408], ["O", 0.8034, 0.7078, 0.3049], ["Al", 0.6165, 0.9203, 0.2532], ["O", 0.5608, 0.1652, 0.6035], ["O", 0.6318, 0.0908, 0.4939], ["Ta", 0.9366, 0.4657, 0.2741], ["Al", 0.6134, 0.0693, 0.8396], ["O", 0.1143, 0.6078, 0.3976], ["Al", 0.6404, 0.7744, 0.7045], ["O", 0.3009, 0.4829, 0.3906], ["O", 0.4914, 0.4693, 0.4591], ["Ta", 0.2486, 0.173, 0.5249], ["O", 0.9688, 0.733, 0.3855], ["Al", 0.1566, 0.2785, 0.7993], ["O", 0.6453, 0.5299, 0.6212], ["O", 0.1093, 0.7888, 0.4815], ["O", 0.3413, 0.7456, 0.3438], ["Ta", 0.534, 0.1812, 0.672], ["O", 0.4193, 0.2625, 0.3046], ["O", 0.6748, 0.4109, 0.5272], ["O", 0.2551, 0.5807, 0.7998], ["Ta", 0.9496, 0.1083, 0.37], ["O", 0.3775, 0.8008, 0.6429], ["O", 0.5887, 0.9479, 0.3159], ["O", 0.6901, 0.8181, 0.2374], ["O", 0.4997, 0.4098, 0.8984], ["O", 0.9943, 0.5949, 0.8104], ["O", 0.5918, 0.038, 0.6986], ["O", 0.4896, 0.7766, 0.729], ["Al", 0.2793, 0.1139, 0.3452], ["O", 0.7432, 0.6639, 0.4506], ["O", 0.4077, 0.1577, 0.5177], ["O", 0.4892, 0.9512, 0.4205], ["O", 0.1952, 0.3283, 0.735], ["O", 0.0683, 0.8863, 0.7668], ["O", 0.2113, 0.303, 0.2555], ["O", 0.6667, 0.4883, 0.3761], ["Ta", 0.781, 0.5304, 0.5828], ["O", 0.7907, 0.3348, 0.3122], ["Al", 0.5509, 0.3008, 0.3619], ["O", 0.873, 0.5089, 0.4555], ["O", 0.0365, 0.2816, 0.4044], ["Al", 0.8685, 0.4709, 0.6915], ["Al", 0.4601, 0.7023, 0.6265], ["Al", 0.5372, 0.6589, 0.2426], ["O", 0.8958, 0.1707, 0.6927], ["Al", 0.9527, 0.6953, 0.7724], ["Al", 0.5181, 0.0994, 0.5421], ["Al", 0.4479, 0.9419, 0.3546], ["O", 0.0899, 0.4429, 0.3158], ["O", 0.8902, 0.6231, 0.7143], ["Al", 0.2716, 0.4549, 0.5962], ["O", 0.5436, 0.6736, 0.8103], ["Al", 0.0629, 0.3009, 0.2729], ["O", 0.8811, 0.4764, 0.6241], ["Al", 0.9057, 0.9172, 0.7858], ["O", 0.5353, 0.762, 0.4844], ["O", 0.7817, 0.9159, 0.7362], ["O", 0.3515, 0.0114, 0.692], ["Ta", 0.6868, 0.4584, 0.4574], ["O", 0.014, 0.1045, 0.7949], ["Al", 0.0758, 0.5021, 0.7966], ["Al", 0.6371, 0.5989, 0.7832], ["O", 0.1103, 0.382, 0.6263], ["Al", 0.507, 0.8996, 0.4838], ["Al", 0.0643, 0.8206, 0.5406], ["Al", 0.6386, 0.8084, 0.8541], ["Al", 0.0201, 0.6655, 0.4379], ["O", 0.1461, 0.7766, 0.5857], ["Al", 0.7104, 0.1439, 0.3201], ["O", 0.4203, 0.9082, 0.5396], ["O", 0.0258, 0.3257, 0.8204], ["Al", 0.1243, 0.4539, 0.3818], ["O", 0.0308, 0.8773, 0.2338], ["O", 0.7399, 0.1187, 0.7887], ["O", 0.8097, 0.9439, 0.8403], ["O", 0.8825, 0.7036, 0.554], ["O", 0.4381, 0.5605, 0.2966], ["Al", 0.421, 0.6362, 0.3534], ["Ta", 0.064, 0.3325, 0.6926], ["O", 0.5289, 0.1633, 0.8553], ["O", 0.7686, 0.1285, 0.3848], ["O", 0.8593, 0.5515, 0.2348], ["O", 0.7083, 0.313, 0.6996], ["O", 0.5833, 0.4227, 0.7957], ["O", 0.4579, 0.3003, 0.6772], ["H", 0.986, 0.9322, 0.2282], ["H", 0.7595, 0.1684, 0.2219], ["H", 0.3587, 0.7401, 0.2495], ["H", 0.5642, 0.4693, 0.1992], ["H", 0.7237, 0.7561, 0.9264], ["H", 0.5676, 0.5117, 0.8994], ["H", 0.7931, 0.2229, 0.9005], ["H", 0.4092, 0.4058, 0.8983]]}, "definitions": "The barrier for holes is the channel's valence edge less the insulator's, and that for electrons is the insulator's conduction edge less the channel's. By our own rule, the glass's valence edge passes over one filled level for every 20 anions, which in oxides usually puts it 0.2 to 0.7 eV under the highest, and with nitrogen can put it further. Its conduction edge passes over up to as many empty levels that are spread over fewer than ten atoms.", "run_times": ["r²SCAN and HSE06 on the channel in our DFT code, 2 runs (3 to 12 atoms): 22 to 28 s each on 16 vCPUs (AMD EPYC, Intel Xeon).", "melt, quench and vibrations of the glass with PET-MAD, 6 runs (119 atoms): 1,177 to 2,408 s each on 4 vCPUs (AMD EPYC, Intel Xeon).", "r²SCAN relaxation of the glass in our DFT code, 6 runs (119 atoms): 113 to 443 s each on 16 vCPUs (AMD EPYC, Intel Xeon).", "levels of the glass in our DFT code, once with HSE06 and twice with dielectric-dependent PBE0, 6 runs (119 atoms): 193 to 352 s each on 16 vCPUs (AMD EPYC, Intel Xeon).", "melt and quench of the film with PET-MAD, 16 runs (136 atoms): 1,854 to 2,427 s each on 4 vCPUs (AMD EPYC).", "relaxation of the sheet on the film with PET-MAD and D3, 16 runs (172 atoms): 475 to 859 s each on 4 vCPUs (AMD EPYC).", "r²SCAN+rVV10 relaxation of the stack in our DFT code, 16 runs (172 atoms): 51 to 138 s each on 16 vCPUs (AMD EPYC, Intel Xeon)."]}